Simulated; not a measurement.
{"formula": "Zr5CuSb3", "space_group": "P6_3/mcm", "property": "Mössbauer parameters", "of": {"nucleus": "121Sb"}, "method": {"name": "r²SCAN", "program": "dft", "known_error": "In our tests its isomer shifts missed 16 measured ones by 0.5 mm/s on average, and its quadrupole couplings missed 83 measured ones of various elements, three of them Sb's, by 10% in the median."}, "notes": ["The parameters are for atoms at rest. Velocities are for the γ ray of 37.13 keV. The coupling is eQVzz, for the ground level's tabulated quadrupole moment Q of −543 mb (Stone, IAEA, INDC(NDS)-0833, 2021).", "The isomer shift is against InSb, from the density at the nucleus by a straight line that is fitted to the measured shifts of 16 sites. In our tests that line put InSb itself at +0.47 mm/s, and not at zero. How well it ranks similar crystals hasn't been tested.", "Spin–orbit coupling is left out, which can move the gradients at and beside Sb. In our tests it moved some heavy elements' by next to nothing, and Bi's in Bi₂Se₃ by over half.", "Where the asymmetry is near 1, the signs and Vzz's axis say little."], "structure": {"cell": {"a": 8.611, "c": 5.823}, "sites": [["Zr", "4d", "1/3", "2/3", 0], ["Zr", "6g", 0.2627, 0, 0.25], ["Cu", "2b", 0, 0, 0], ["Sb", "6g", 0.6145, 0, 0.25]], "relaxed_in": "r²SCAN", "starting_structure": "a calculated one from the Materials Project"}, "values": {"sites": {"Sb": {"isomer_shift_mm_per_s": 1.97, "quadrupole_coupling_mm_per_s": -2.47, "Vzz_1e21_V_per_m2": 5.62, "asymmetry": 0.86, "Vzz_axis": "along c"}}}, "ground_state": {"method": "r²SCAN", "program": "dft", "energy_above_hull_meV_per_atom": 0, "magnetic_order": "none"}, "notes_on_the_results": {"notes": ["By Löwdin's projections, Sb's valence shell holds 1.48 s and 3.69 p electrons, of which the p orbital along the axis of Vzz holds 1.21 electrons, and the two across it 1.24 each on average. These counts move charge from anions to cations, so they compare only between sites with like neighbours, and to about 0.03 electron. In our tests an imbalance of under 0.2 electron followed the gradient poorly. In a few test crystals an s electron was worth about −19 mm/s of shift, and a p electron +1."]}, "run_times": {"this_property": ["r²SCAN single point with electric field gradients, 2 runs (18 atoms): 13 s (324 k-points) and 18 s (704 k-points) on 16 vCPUs (AMD EPYC).", "r²SCAN single point (18 atoms, 324 k-points): 22 s on 16 vCPUs (AMD EPYC).", "Together these used 14 vCPU-minutes."]}}